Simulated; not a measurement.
{"formula": "Rb3CaNp2O9", "space_group": "P3m1", "property": "electric field gradients and quadrupole couplings", "method": {"name": "r²SCAN+U (U = 1 eV on Np)", "program": "dft", "known_error": "In our tests on 74 crystals, none a known magnet or with a U, 83 quadrupole couplings lay typically 10% from the measured ones, but small ones can be far off, and in four salts with nearly degenerate d orbitals Fe's Mössbauer splittings were mostly 1.6 to 3 times too large."}, "notes": ["The gradients are for atoms at rest. Vzz is the tensor's principal value of largest size. A coupling is the size of eQVzz/h, for the isotope's tabulated quadrupole moment Q (Stone, IAEA, INDC(NDS)-0833, 2021). A site's number counts its element's sites in the structure's order.", "Spin–orbit coupling is left out, which can move the gradients at and beside Np. In our tests it moved some heavy elements' by next to nothing, and Bi's in Bi₂Se₃ by over half.", "The gradients are those of the magnetic state, whose order, uneven filling of the orbitals or slight distortion can give a site a gradient or an asymmetry that the structure's symmetry forbids. Where it makes a site's atoms differ, the largest is given. An NQR line leaves out the hyperfine field of that order, which would split it.", "The remaining notes are on the crystal's structure and ground state.", "The ground state's moments on neptunium are the spins alone, without the orbital moments that spin–orbit coupling brings. The real moments on neptunium, and their order, may be quite different, or they may vanish.", "With spin–orbit coupling a gap in r²SCAN+U is usually too narrow, so it needn't be nearer the real one than the gap without.", "r²SCAN+U can choose the wrong magnetic order, or give one to a crystal that really has none.", "With a U, an order of the f orbitals can distort a crystal far more than it really does."], "caution": "The crystal's structure or ground state is in some doubt; see the notes after the results.", "structure": {"cell": {"a": 6.103, "c": 7.493}, "sites": [["Rb", "1a", 0, 0, 0], ["Rb", "1b", "1/3", "2/3", 0.3392], ["Rb", "1c", "2/3", "1/3", 0.6549], ["Ca", "1a", 0, 0, 0.4944], ["Np", "1b", "1/3", "2/3", 0.8351], ["Np", "1c", "2/3", "1/3", 0.1637], ["O", "3d", 0.1812, 0.8188, 0.6851], ["O", "3d", 0.4958, 0.5042, 0.9941], ["O", "3d", 0.8206, 0.1794, 0.3128]], "relaxed_in": "r²SCAN+U (U = 1 eV on Np)", "starting_structure": "a calculated one from the Alexandria database"}, "values": {"sites": {"Rb1": {"Vzz_1e21_V_per_m2": -0.25, "asymmetry": 0.0, "Vzz_axis": "along c", "isotope": "87Rb", "quadrupole_coupling_size_MHz": 0.808, "highest_NQR_line_MHz": 0.404}, "Rb2": {"Vzz_1e21_V_per_m2": 0.41, "asymmetry": 0.0, "Vzz_axis": "along c", "isotope": "87Rb", "quadrupole_coupling_size_MHz": 1.31, "highest_NQR_line_MHz": 0.654}, "Rb3": {"Vzz_1e21_V_per_m2": -0.4, "asymmetry": 0.0, "Vzz_axis": "along c", "isotope": "87Rb", "quadrupole_coupling_size_MHz": 1.3, "highest_NQR_line_MHz": 0.648}, "Ca": {"Vzz_1e21_V_per_m2": -0.35, "asymmetry": 0.0, "isotope": "43Ca", "quadrupole_coupling_size_MHz": 0.341, "highest_NQR_line_MHz": 0.073}, "Np1": {"Vzz_1e21_V_per_m2": null}, "Np2": {"Vzz_1e21_V_per_m2": null}, "O1": {"Vzz_1e21_V_per_m2": 3.33, "asymmetry": 0.05, "isotope": "17O", "quadrupole_coupling_size_MHz": 2.06, "highest_NQR_line_MHz": 0.618}, "O2": {"Vzz_1e21_V_per_m2": 5.82, "asymmetry": 0.01, "isotope": "17O", "quadrupole_coupling_size_MHz": 3.6, "highest_NQR_line_MHz": 1.08}, "O3": {"Vzz_1e21_V_per_m2": 2.25, "asymmetry": 0.14, "isotope": "17O", "quadrupole_coupling_size_MHz": 1.39, "highest_NQR_line_MHz": 0.416}}}, "ground_state": {"method": "r²SCAN+U", "program": "dft", "energy_above_hull_meV_per_atom": 58, "magnetic_order": "ferromagnetic", "kind_of_order_is_decided_in_this_method": false}, "notes_on_the_results": {"notes": ["In 10²¹ V/m², Vzz comes out as +9.21 (asymmetry 0.00) at Np1 and +15.2 (asymmetry 0.00) at Np2. That isn't given as a value, since the f shell may be partly filled, and this calculation can't be relied on for which of its orbitals are filled.", "The remaining notes are on the crystal's structure and ground state.", "The crystal's structure is within 0.1 Å of space group P-3m1.", "The crystal's relaxation began in space group P-3m1 with 15 atoms in the primitive cell, and didn't keep that symmetry.", "The magnetic order is undecided, since the lowest states are too close to rank with confidence.", "The electrons with a U may settle in several states, and this is the lowest that a search found in this cell."]}, "run_times": {"this_property": ["r²SCAN+U single point with electric field gradients (15 atoms, 144 k-points, spin-polarised): 76 s on 4 vCPUs (Intel Xeon)."]}}